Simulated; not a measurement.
{"property": "core-level binding energies and their shifts (XPS)", "surface": "bare monoclinic HfO₂(-111)", "species": "XeF2 (xenon difluoride), after a reaction on the surface. It is split into Xe (bonded to the surface's Hf) and 2 × F (bonded to the surface's Hf). Within the adsorbate 2 Xe–F bonds opened. Within the slab 2 Hf–O bonds opened and 1 O–O bond formed.", "structure_from": "r²SCAN+rVV10 in our DFT code relaxed it, after a search with a learned potential. That search was for the whole adsorbate and met this product on the way, so other products may lie lower, and the barrier to it wasn't calculated. In that functional it lies at -2.88 eV from the clean slab and the free adsorbate.", "series": ["Core levels of the products of the adsorption of fluorinating gases on bare monoclinic HfO₂(-111), changing the gas", "Core levels of the products of the adsorption of XeF2 on bare oxides, changing the oxide", "Core levels of the products of the adsorption of XeF2 on monoclinic HfO₂(-111), changing how the surface is ended"], "slab": "The slab was cut from the bulk crystal, with 3 trilayers, of which the lowest is held. Its back is bare and relaxed. Here its cell has 72 O, 36 Hf, Xe and 2 F in all, on 1.31 nm², which makes 0.76 of the added species per nm².", "definition": "A binding energy is the energy that takes one electron out of that atom's core shell, with the other electrons relaxed and the nuclei held, as in the main line of an X-ray photoelectron spectrum (XPS). It counts from the clean face's vacuum level, with the substrate's own lines held where they are on the clean face, as spectra are aligned in practice. A measured spectrum counts from the sample's Fermi level, and so lies several eV lower, so it's the distances between the lines here, the substrate's included, that compare with one. A shift is this line less the other, so that a positive one is a higher binding energy. Its initial-state part is the change in the depth of the shell's Kohn–Sham level without a hole, and its final-state part is the rest, which is negative where the hole is better screened. Satellites, multiplets and vibrations are left out.", "method": "Plane-wave PAW DFT in VASP 6.6.1, in r²SCAN, HSE06 and PBEsol, all on that one structure, with a cutoff of 450 eV, real-space projectors, Gaussian smearing of 0.05 eV, the Γ point, and the Coulomb kernel cut off across the vacuum. The PAW files are O, Hf_sv_GW, Xe_GW and F. Each energy is the difference of two self-consistent total energies, with and without the hole (ΔSCF). The hole is spherical and has no spin, and the rest of the core is frozen. The runs have no spin. The electron leaves the slab. Our own classical correction turns the thin slab, with a hole in every cell, into a thick solid with one hole. It treats the hole as a charge in a layered dielectric (after Komsa and Pasquarello, Phys. Rev. Lett. 110, 095505, 2013), whose permittivity is the slab's own answer to a field in r²SCAN. With a hole the bands' fillings are held, with few or no empty bands, so VASP's warnings of too few bands and of their order are expected. The energy is minimised until a step gains under 3 meV, or for at most 16 steps (twice, if those still gain over 30), in PBEsol from the ground state's orbitals, and then in each other functional from the last one's. That aims at the state which grows out of the ground state, though where the hole pulls an empty level down, electrons can drift into it. Charges are Bader's, from critic2, and count the hole's own. They're only a rough guide to a shift, since a hole makes its atom's basin swell, and the border between two atoms of one element moves easily. So a species' gain of Bader electrons overstates what the hole draws from the slab, most of all where its atom is bonded to the surface. A bond here is a distance within about 0.4 Å of the sum of two covalent radii.", "scale": "The calculation gives only differences, so each functional is made to match one measured line of each element, which no shift depends on: Xe 3d5/2 at 676.7 eV in Xe gas (as given by Schippers et al., 2014); F 1s at 694.31 eV in HF gas (as given by Beach, 1985); Hf 4f7/2 at 14.2 eV from the Fermi level in hafnium (as given by the X-Ray Data Booklet), with HSE06 made to match r²SCAN on HfCl4 gas instead; O 1s at 539.9 eV in H2O gas (as given by Ozaki et al., 2016). ", "known_errors": "Our lab check was on OH, water and small molecules on oxides, half of them on TiO₂. r²SCAN missed 14 measured shifts between two lines of one element in one sample by 0.30 eV on average, or 11% of their mean size (HSE06 by 0.31 eV and PBEsol by 0.29 eV), and by 1.1 at most, and had the right sign in 14 of the 14 of 0.2 eV or more. It missed 4 distances between lines of unlike elements by 0.34 eV on average, or 0.16% (HSE06 by 0.26 eV and PBEsol by 0.53 eV), and by 0.5 at most. That met our own marks. It had no case like this one, with such a species on this sort of substrate, so these values' errors may be larger. A transition metal's own line in a compound is less sure: r²SCAN missed 6 measured shifts of Ti, Cr, Fe and Co between gases by 0.45 eV on average, or 18% (HSE06 by 0.30 eV). The scale of Hf is set in a metallic crystal, and carries over to other materials less well. On such scales r²SCAN's binding energies of gases were off from measurements by -0.1 to +0.1 eV for Sn, -1.2 to -0.3 eV for Ti, -1.1 to -0.3 eV for Cr, +0.3 to +0.4 eV for Fe and +0.2 to +0.9 eV for Co (at most 0.3%), and no other element was tested. A distance between such a line and another element's has that error too, and shifts between like compounds should be surer. On the molecules by which we chose the PAW files, r²SCAN's shifts differed on average from those of all-electron PySCF, whose whole core relaxes, by 0.04 eV for Xe (1%; 2 molecules; 0.05 eV in the final-state part alone), 0.03 eV for F (3%; 8 molecules; 0.01 eV in the final-state part alone), 0.04 eV for Hf (2%; 3 molecules; 0.25 eV in the final-state part alone) and 0.03 eV for O (2%; 8 molecules; 0.05 eV in the final-state part alone). In tests on a few insulators and semiconductors, a line moved by 0.03 eV on average and 0.16 at most with the holes twice as far apart, at the same coverage (21 holes, in PBEsol); by 0.03 eV on average and 0.10 at most with a thicker slab (9 holes, in PBEsol); by 0.01 eV on average and 0.08 at most with a finer k-mesh (15 holes, in PBEsol); by 0.03 eV on average and 0.13 at most with a cutoff of 600 eV and exact projectors (9 holes, in r²SCAN). Between our thin slabs of one compound, the distance of the substrate's own lines from each other varies by up to about 0.4 eV (0.7 in SrTiO₃). No shift of a surface species from a free molecule was checked against measurements, and such a one also has the error of the face's vacuum level. The lines are for this coverage, and include the field of the species in the other cells. In three PBEsol tests outside metals, a quarter of the coverage moved a line by 0.14 to 0.37 eV, or 14 to 27% of the species' change to the vacuum level. A line also depends on its structure: bonds 0.02 Å shorter moved one molecule's Hf 4f by 0.22 eV.", "substrate": {"about": "Its own lines are of a hole on one atom near the clean slab's middle, which is only 4 Å under its outermost atoms, moved by their initial-state shifts to the mean of that element's atoms there.", "binding_energy_eV": {"Hf 4f7/2": {"r²SCAN": 21.57, "HSE06": 21.54, "PBEsol": 21.24}, "O 1s": {"r²SCAN": 535.48, "HSE06": 535.48, "PBEsol": 535.65}}, "standard_deviation_of_those_atoms'_levels_in_r²SCAN_eV": {"Hf": 0.1, "O": 0.33}, "electronic_permittivity_in_the_slab's_middle_in_r²SCAN": 4.5, "change_of_the_vacuum_level_from_the_clean_face's_in_r²SCAN_eV": 0.35}, "lines": [{"line": "Xe 3d5/2", "atom": "Xe1", "which_is": "Xe, bonded to Hf of the surface", "atoms_like_it_with_itself": 1, "bond_lengths_ang": {"surface Hf": [3.29]}, "height_over_the_clean_face's_outermost_heavy_atom_ang": 2.0, "binding_energy_eV": {"r²SCAN": 675.82, "HSE06": 675.79, "PBEsol": 675.76}, "shifts": [{"from": "free XeF2's Xe bonded to 2 F", "eV": {"r²SCAN": -3.8, "HSE06": -4.04, "PBEsol": -3.72}, "initial-state_part_in_r²SCAN_eV": -2.61, "final-state_part_in_r²SCAN_eV": -1.19}], "in_r²SCAN": {"bader_charge_without_and_with_the_hole_e": [0.06, 0.95], "species'_gain_of_bader_electrons_with_the_hole": 0.12, "correction_for_the_hole's_images_already_included_eV": 2.69}}, {"line": "F 1s", "atom": "F2", "which_is": "F, bonded to 2 Hf of the surface", "atoms_like_it_with_itself": 1, "bond_lengths_ang": {"surface Hf": [2.01, 2.37]}, "height_over_the_clean_face's_outermost_heavy_atom_ang": 0.2, "binding_energy_eV": {"r²SCAN": 690.26, "HSE06": 690.18, "PBEsol": 690.24}, "shifts": [{"from": "free XeF2's F bonded to Xe", "eV": {"r²SCAN": -1.09, "HSE06": -1.04, "PBEsol": -1.23}, "initial-state_part_in_r²SCAN_eV": -0.05, "final-state_part_in_r²SCAN_eV": -1.04}], "in_r²SCAN": {"bader_charge_without_and_with_the_hole_e": [-0.76, -0.01], "species'_gain_of_bader_electrons_with_the_hole": 0.22, "correction_for_the_hole's_images_already_included_eV": 2.34}}, {"line": "F 1s", "atom": "F3", "which_is": "F, bonded to Hf of the surface", "atoms_like_it_with_itself": 1, "bond_lengths_ang": {"surface Hf": [1.9]}, "height_over_the_clean_face's_outermost_heavy_atom_ang": 1.5, "binding_energy_eV": {"r²SCAN": 688.9, "HSE06": 688.82, "PBEsol": 689.0}, "shifts": [{"from": "free XeF2's F bonded to Xe", "eV": {"r²SCAN": -2.45, "HSE06": -2.4, "PBEsol": -2.47}, "initial-state_part_in_r²SCAN_eV": -1.57, "final-state_part_in_r²SCAN_eV": -0.88}], "in_r²SCAN": {"bader_charge_without_and_with_the_hole_e": [-0.68, 0.04], "species'_gain_of_bader_electrons_with_the_hole": 0.28, "correction_for_the_hole's_images_already_included_eV": 2.52}}, {"line": "Hf 4f7/2", "atom": "Hf4", "which_is": "surface Hf bonded to 5 O, and to 2 F of the species", "atoms_like_it_with_itself": 1, "bond_lengths_ang": {"O": [1.99, 2.1, 2.21, 2.26, 2.51], "species F": [1.9, 2.37]}, "height_over_the_clean_face's_outermost_heavy_atom_ang": -0.4, "binding_energy_eV": {"r²SCAN": 21.61, "HSE06": 21.61, "PBEsol": 21.28}, "shifts": [{"from": "the substrate's own line", "eV": {"r²SCAN": 0.04, "HSE06": 0.08, "PBEsol": 0.04}, "initial-state_part_in_r²SCAN_eV": -0.28, "final-state_part_in_r²SCAN_eV": 0.32}], "in_r²SCAN": {"bader_charge_without_and_with_the_hole_e": [2.68, 2.84], "correction_for_the_hole's_images_already_included_eV": 2.29}}, {"line": "O 1s", "atom": "O5", "which_is": "surface O bonded to O and 2 Hf", "atoms_like_it_with_itself": 2, "bond_lengths_ang": {"O": [1.46], "Hf": [2.26, 2.26]}, "height_over_the_clean_face's_outermost_heavy_atom_ang": -1.5, "doubt": "Its energy was slow to settle, probably as electrons drifted into a level that the hole pulls down. So every functional's value may include some or all of that transfer, and a measured line may be split, or lie higher. ", "binding_energy_eV": {"r²SCAN": 537.25, "HSE06": 537.34, "PBEsol": 537.34}, "shifts": [{"from": "the substrate's own line", "eV": {"r²SCAN": 1.77, "HSE06": 1.86, "PBEsol": 1.69}, "initial-state_part_in_r²SCAN_eV": 1.57, "final-state_part_in_r²SCAN_eV": 0.2}], "in_r²SCAN": {"bader_charge_without_and_with_the_hole_e": [-0.7, -0.41], "range_of_the_like_atoms'_initial-state_shifts_from_this_one_eV": [0.0, 0.16], "correction_for_the_hole's_images_already_included_eV": 2.17}}, {"line": "Hf 4f7/2", "atom": "Hf6", "which_is": "surface Hf bonded to 5 O, and to F of the species", "atoms_like_it_with_itself": 1, "bond_lengths_ang": {"O": [2.0, 2.1, 2.11, 2.11, 2.14], "species F": [2.01]}, "height_over_the_clean_face's_outermost_heavy_atom_ang": -1.4, "binding_energy_eV": {"r²SCAN": 21.66, "HSE06": 21.65, "PBEsol": 21.32}, "shifts": [{"from": "the substrate's own line", "eV": {"r²SCAN": 0.09, "HSE06": 0.12, "PBEsol": 0.08}, "initial-state_part_in_r²SCAN_eV": -0.12, "final-state_part_in_r²SCAN_eV": 0.21}], "in_r²SCAN": {"bader_charge_without_and_with_the_hole_e": [2.66, 2.82], "correction_for_the_hole's_images_already_included_eV": 2.18}}, {"line": "Hf 4f7/2", "atom": "Hf7", "which_is": "surface Hf bonded to 6 O, and to Xe of the species", "atoms_like_it_with_itself": 1, "bond_lengths_ang": {"O": [1.98, 2.04, 2.09, 2.13, 2.26, 2.27], "species Xe": [3.29]}, "height_over_the_clean_face's_outermost_heavy_atom_ang": -1.2, "binding_energy_eV": {"r²SCAN": 21.76, "HSE06": 21.76, "PBEsol": 21.42}, "shifts": [{"from": "the substrate's own line", "eV": {"r²SCAN": 0.19, "HSE06": 0.23, "PBEsol": 0.18}, "initial-state_part_in_r²SCAN_eV": 0.15, "final-state_part_in_r²SCAN_eV": 0.04}], "in_r²SCAN": {"bader_charge_without_and_with_the_hole_e": [2.59, 2.71], "correction_for_the_hole's_images_already_included_eV": 2.21}}], "agreement_of_the_functionals": {"shifts_whose_sign_they_agree_on": 5, "shifts_whose_sign_they_disagree_on": 0, "other_shifts_within_0.1_eV_of_zero_in_one_or_more": 2, "their_mean_span": "0.12 eV, or 9% of the shifts' mean size"}, "clean_face's_top_atoms'_binding_energies_in_r²SCAN_eV": ["O bonded to 2 Hf, 0.0 Å deep: 534.35", "Hf bonded to 6 O, 1.4 Å deep: 21.67", "O bonded to 3 Hf, 0.5 Å deep: 535.17", "Hf bonded to 7 O, 1.4 Å deep: 21.33", "O bonded to 4 Hf, 2.2 Å deep: 535.37", "O bonded to 3 Hf, 1.0 Å deep: 535.04", "O bonded to 3 Hf, 2.5 Å deep: 535.28"], "structure": {"about": "In Å, with z along the outward normal. The atoms with lines are numbered, and the rest of the species and the slab's nearest atoms follow.", "cell_ang": [[11.87, 0.0, 0.0], [-4.945, 11.033, 0.0], [0.0, 0.0, 21.0]], "atoms": ["Xe1 0.00 0.00 0.00", "F2 -1.61 2.23 -1.80", "F3 0.15 3.69 -0.52", "Hf4 0.32 3.48 -2.40", "O5 0.04 1.53 -3.51", "Hf6 -2.75 1.97 -3.44", "Hf7 -0.04 -0.70 -3.21", "O 1.14 1.89 -4.41", "O -0.11 -0.89 -5.18", "O 2.06 2.58 -2.06", "O -4.61 1.37 -3.03", "O 1.06 -2.42 -3.18", "O -1.34 -2.18 -2.50", "O -3.89 3.72 -3.23", "O 1.62 5.00 -3.03", "O -3.04 1.81 -5.52", "O -1.51 3.53 -4.13", "O 1.99 -0.15 -2.86", "O -2.12 -0.03 -3.83", "O -0.79 5.39 -2.44", "O -0.66 1.56 -6.32", "Hf 3.06 1.60 -3.37", "Hf 3.02 -1.81 -3.48", "Hf -5.86 3.11 -3.19", "Hf 1.28 2.09 -6.56", "Hf -1.73 3.42 -6.26", "Hf -1.88 -0.03 -6.00", "Hf -0.27 -4.06 -2.95", "Hf -2.60 5.36 -3.47", "Hf 0.46 6.79 -3.20", "Hf -3.22 -2.02 -3.43"]}, "run_times": ["the ground state of a slab in VASP, in PBEsol and then r²SCAN and then HSE06, with its answer to a field (111 atoms): 3,465 s on 16 vCPUs (Intel Xeon).", "a core hole of a slab in VASP, in PBEsol and then r²SCAN and then HSE06, 7 runs (111 atoms): 1,288 to 2,566 s each on 16 vCPUs (AMD EPYC, Intel Xeon)."]}